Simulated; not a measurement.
{"formula": "FeSeCl7", "space_group": "P1", "property": "relaxed structure and formation energy", "method": {"name": "r²SCAN+U+rVV10 (U = 2.5 eV on Fe)", "program": "dft", "known_error": "On oxides and halides with a U in our tests, it missed measured formation enthalpies by 0.03 eV per atom and volumes by 2% on average. Its competing phases and elements may have used any of our builds. Put on one zero, their energies agreed within 0.13 meV per atom in nine of ten, but about one magnetic run in fifty ended in another state."}, "notes": ["The hull is built from a list of measured and predicted phases of these elements, in the same method. Most of those were relaxed by a learned potential and then loosely by DFT, which in a few left the potential's cell as it was.", "The energies of the metals with a U, and of O₂, F₂ and Cl₂, each have a shift that is fitted to measured formation enthalpies.", "A label such as Fe1 counts that element's sites, in the structure's order.", "The formation energy is relative to Fe's fitted energy, trigonal Se and Cl₂'s fitted energy.", "In our tests on five chlorides and bromides, the gap in r²SCAN with a U was up to 1.5 eV too narrow.", "r²SCAN+U+rVV10 can choose the wrong magnetic order, or give one to a crystal that really has none."], "values": {"formation_energy_eV_per_atom": -0.69, "energy_above_hull_meV_per_atom": 19, "band_gap_eV": 2.62, "gap_is_direct": false, "least_direct_gap_eV": 2.66, "density_g_per_cm3": 2.66, "volume_Å3_per_atom": 26.56, "magnetic_order": "ferrimagnetic", "kind_of_order_is_decided_in_this_method": true, "net_moment_μB_per_formula_unit": 0.0, "dimensions_of_bonding": 0, "is_polar": true, "nearest_neighbours_Å": {"Fe–Cl": 2.16, "Se–Cl": 2.16}, "neighbours": {"Fe1 and Fe2": "4 Cl at 2.16 to 2.23 Å [FeCl₄ tetrahedron, angles 106 to 114°]", "Se1 and Se2": "3 Cl at 2.16 to 2.17 Å [SeCl₃ trigonal pyramid]", "Cl1, Cl2, Cl4, Cl5, Cl9, Cl11, Cl13 and Cl14": "1 Fe at 2.16 to 2.23 Å", "Cl3, Cl6, Cl7, Cl8, Cl10 and Cl12": "1 Se at 2.16 to 2.17 Å"}, "lowest_mixture_of_other_formulas": [{"formula": "SeCl4", "space_group": "C2/c", "share_of_atoms": 0.556, "formation_energy_eV_per_atom": -0.433, "structure_is_from": "the Materials Project"}, {"formula": "FeCl3", "space_group": "R-3", "share_of_atoms": 0.444, "formation_energy_eV_per_atom": -1.054, "structure_is_from": "the Materials Project"}], "energy_above_that_mixture_meV_per_atom": 19}, "measured": ["Measured at an unlisted temperature: a = 6.385 Å, b = 8.242 Å, c = 9.830 Å, α = 85.91°, β = 77.38° and γ = 83.30° (Zhurnal Neorganicheskoi Khimii 36, 2541, 1991; COD 1534438). The relaxed volume is 4.5% smaller. In the measured cell, the relaxed fractional coordinates put every atom within 0.15 Å of its measured place. One Se atom's 3 nearest Cl in the measured crystal lie at a mean of 2.12 Å, and in the relaxed one the same atoms lie at a mean of 2.17 Å. Either the calculation or the measurement may be at fault, since published coordinates are often much less sure than the cell.", "Measured: volume 27.82 Å³/atom (diffraction)."], "structure": {"cell": {"a": 6.281, "b": 8.143, "c": 9.666, "alpha": 85.2, "beta": 77.48, "gamma": 82.95}, "sites": [["Fe", "1a", 0, 0, 0], ["Fe", "1a", 0.2652, 0.4294, 0.4361], ["Se", "1a", 0.4577, 0.3916, 0.9554], ["Se", "1a", 0.6829, 0.8264, 0.4289], ["Cl", "1a", 0.0482, 0.6444, 0.5339], ["Cl", "1a", 0.1801, 0.3632, 0.2381], ["Cl", "1a", 0.1723, 0.5025, 0.8758], ["Cl", "1a", 0.222, 0.2193, 0.5894], ["Cl", "1a", 0.3467, 0.0579, 0.9491], ["Cl", "1a", 0.4285, 0.9244, 0.3152], ["Cl", "1a", 0.4841, 0.8082, 0.6411], ["Cl", "1a", 0.5687, 0.6193, 0.0018], ["Cl", "1a", 0.6104, 0.4901, 0.3883], ["Cl", "1a", 0.6817, 0.3559, 0.7534], ["Cl", "1a", 0.7822, 0.2159, 0.0941], ["Cl", "1a", 0.817, 0.0538, 0.4492], ["Cl", "1a", 0.9125, 0.9182, 0.8147], ["Cl", "1a", 0.9881, 0.7884, 0.1631]], "relaxed_in": "r²SCAN+U+rVV10 (U = 2.5 eV on Fe)", "before_relaxation": {"source": "a measured one from the Crystallography Open Database", "space_group": "P1", "cell": {"a": 6.385, "b": 8.242, "c": 9.83, "alpha": 85.91, "beta": 77.38, "gamma": 83.3}, "sites": [["Fe", "1a", 0, 0, 0], ["Fe", "1a", 0.2511, 0.4363, 0.4383], ["Se", "1a", 0.4595, 0.3957, 0.9536], ["Se", "1a", 0.675, 0.8366, 0.4296], ["Cl", "1a", 0.0435, 0.6471, 0.5353], ["Cl", "1a", 0.1752, 0.3735, 0.2433], ["Cl", "1a", 0.1868, 0.5066, 0.8766], ["Cl", "1a", 0.2028, 0.2304, 0.5863], ["Cl", "1a", 0.3373, 0.0546, 0.9503], ["Cl", "1a", 0.4325, 0.931, 0.3192], ["Cl", "1a", 0.4812, 0.8286, 0.6336], ["Cl", "1a", 0.5739, 0.6148, 0.0004], ["Cl", "1a", 0.5895, 0.4913, 0.3977], ["Cl", "1a", 0.676, 0.358, 0.7598], ["Cl", "1a", 0.7891, 0.215, 0.0875], ["Cl", "1a", 0.8128, 0.0561, 0.4439], ["Cl", "1a", 0.9165, 0.9169, 0.8193], ["Cl", "1a", 0.9809, 0.7973, 0.1606]]}}, "notes_on_the_results": {"notes": ["DFT reaches this structure both by itself and after a learned potential has taken the relaxation's first steps. No distortion of lower symmetry was looked for, except any that an order of spins or orbitals brings, so the crystal may be unstable against one.", "The strongest bonds, judged by their lengths, form separate FeCl₄ and SeCl₃ groups, and the shortest contact between those is Se–Cl at 2.85 Å.", "Another structure of this formula, one built by analogy with a form of FeSeBr₇, in space group Pc, lies 8 meV per atom above the crystal.", "Its opposed Fe moments are equal, as in an antiferromagnet, and it counts as ferrimagnetic only because no symmetry relates their sites.", "Occupations of the d shells' natural orbitals, out of 1 for each spin, with U = 2.5 eV on Fe: Fe1, majority 1.00 × 2, 0.99 × 3 and minority 0.25, 0.24 × 2, 0.13, 0.12; Fe2, majority 1.00 × 3, 0.99 × 2 and minority 0.26, 0.24, 0.23, 0.13 × 2.", "The band gap is indirect, from a point near k = (0.13, 0.31, −0.13) to the zone-boundary point k = (0, 0, 0.5). Both edges of the gap belong to the spin of the negative moments. The least direct gap within one spin lies at a point near k = (0.11, 0.14, −0.23). Here k is in the reciprocal axes of the conventional cell."]}, "run_times": {"relaxation_and_ground_state": ["r²SCAN+U+rVV10 single point, 3 runs (18 atoms, 24 k-points, spin-polarised): 57 to 94 s each on 4 vCPUs (Intel Xeon), summing to 3.6 min.", "r²SCAN+U+rVV10 single point, 21 runs (light settings): from 10 s (18 atoms, 24 k-points) to 24 s (36 atoms, 15 k-points, spin-polarised) on 16 vCPUs (AMD EPYC), summing to 5.8 min.", "r²SCAN+U+rVV10 relaxation, 5 runs (spin-polarised): from 28 s (18 atoms, 24 k-points, 8 steps) to 72 s (36 atoms, 48 k-points, 2 steps) on 16 vCPUs, summing to 3.9 min.", "r²SCAN+U+rVV10 relaxation (18 atoms, 24 k-points, spin-polarised, 2 steps): 4 s on one H100 GPU.", "r²SCAN+U+rVV10 relaxation (18 atoms, 12 k-points, spin-polarised, 5 steps): 41 s on 4 vCPUs (AMD EPYC 9R45).", "r²SCAN+U+rVV10 single point with band energies, 3 runs (18 atoms, 96 k-points, spin-polarised): from 36 s (bands at 15 k-points) to 1.8 min (bands at 89 k-points) on 16 vCPUs, summing to 3.9 min.", "Together these used 3.9 vCPU-hours and 4 s of an H100."]}}